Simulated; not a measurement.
{"formula": "CaCl3F12", "space_group": "R3c", "property": "plasma frequency and Fermi velocity", "method": {"name": "r²SCAN", "program": "The DFT code and BoltzTraP2 26.3.1", "known_error": "In our tests on 28 metals, its plasma frequencies missed the measured ones by 13% in the median and were mostly too high, most of all in the magnets Fe and FeSn, at 1.7 and 2.6 times the measured."}, "notes": ["BoltzTraP2 interpolated the bands from 1024 irreducible k-points. The sums over the Fermi surface are at 300 K, without spin–orbit coupling. The plasma frequency is Drude's, unscreened. All electrons are taken to have one mean free path λ, which isn't calculated. Correlations that make electrons heavier are left out.", "These are the figures of the magnetic order that is given, and can change much with that order.", "The remaining notes are on the crystal's structure and ground state.", "Without a U, r²SCAN can turn an insulating oxide or halide with moments into a metal.", "r²SCAN can give a metal moments that are too large, or that the real one lacks, and can choose the wrong order."], "caution": "The crystal's structure or ground state is in some doubt; see the notes after the results.", "structure": {"cell": {"a": 10.776, "c": 16.385}, "sites": [["Ca", "6a", 0, 0, 0], ["Cl", "18b", 0.0056, 0.328, 0.2513], ["F", "18b", 0.0402, 0.5152, 0.9147], ["F", "18b", 0.0538, 0.1934, 0.577], ["F", "18b", 0.1812, 0.4002, 0.9243], ["F", "18b", 0.1819, 0.4786, 0.5893]], "relaxed_in": "r²SCAN", "starting_structure": "a calculated one from the Alexandria database"}, "values": {"plasma_frequency_eV": 0.22, "rms_fermi_velocity_1e5_m_per_s": 0.19, "resistivity_times_mean_free_path_1e-16_ohm_m2": 204, "lowest_plasma_frequency_eV": 0.2, "highest_plasma_frequency_eV": 0.24, "resistivity_times_mean_free_path_along_best_axis_1e-16_ohm_m2": 164, "resistivity_times_mean_free_path_along_worst_axis_1e-16_ohm_m2": 231, "spin_polarisation_of_current_percent": -100}, "ground_state": {"method": "r²SCAN", "program": "dft", "energy_above_hull_meV_per_atom": 79, "magnetic_order": "ferromagnetic", "kind_of_order_is_decided_in_this_method": false}, "notes_on_the_results": {"notes": ["The plasma frequency is 0.20 eV in the ab plane and 0.24 along c, with a root mean square of 0.22.", "The resistivity times λ is 231 × 10⁻¹⁶ Ω m² in the ab plane and 164 along c, with a harmonic mean of 204.", "The mean plasma frequency is 0.00 eV for the majority spin and 0.22 eV for the minority spin, which add in squares. In these sums the two spins have 0.00 and 0.91 states per eV and atom. With one relaxation time, the current's spin polarisation is 100%, in favour of the minority spin.", "The remaining notes are on the crystal's structure and ground state.", "The magnetic order is undecided, since the lowest states are too close to rank with confidence.", "The ground state's Fermi level lies less than 0.1 eV below a gap of about 4.3 eV, with 2 holes between them for every 32 atoms."]}, "run_times": {"this_property": ["r²SCAN single point with band energies, 11 runs (32 atoms, 175 k-points, spin-polarised): from 35 s (bands at 26 k-points) to 5.4 min (bands at 342 k-points) on 16 vCPUs, summing to 33 min.", "BoltzTraP2, band interpolation and Boltzmann transport, 5 runs (32 atoms, 12 bands): from 2 s (26 irreducible k-points) to 15 s (1,024 irreducible k-points) on 4 vCPUs (AMD EPYC), summing to 26 s.", "Together these used 8.8 vCPU-hours."]}}